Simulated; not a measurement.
{"formula": "Na2C3O2", "space_group": "C2/c", "property": "band gap under pressure", "method": {"name": "r²SCAN, from cells of slightly less and more volume with the shape and atoms relaxed, at 0 K", "program": "dft", "known_error": "In our tests of r²SCAN on nine mostly stiff crystals without moments, the gap's dE/d ln V was on average 1.0 eV from the measured one and its dE/dP 7 meV per GPa, though a soft crystal's error per GPa can be many times that."}, "notes": ["The remaining notes are on the crystal's structure and ground state.", "The gap in r²SCAN is typically 20 to 30% too narrow, by our tests."], "caution": "Some of these results are doubtful; see the notes after them.", "structure": {"cell": {"a": 9.314, "b": 7.281, "c": 6.322, "beta": 119.44}, "sites": [["Na", "8f", 0.1858, 0.1211, 0.2333], ["C", "4e", 0, 0.495, 0.25], ["C", "4e", 0, 0.6949, 0.25], ["C", "4e", 0, 0.8647, 0.25], ["O", "8f", 0.1376, 0.4147, 0.3331]], "relaxed_in": "r²SCAN", "starting_structure": "a measured one from the Crystallography Open Database"}, "values": {"gap_slope_with_pressure_meV_per_GPa": -24.1, "gap_slope_with_log_volume_eV": 0.84, "least_direct_gap_slope_with_log_volume_eV": 0.69, "hydrostatic_bulk_modulus_GPa": 34.9}, "ground_state": {"method": "r²SCAN", "program": "dft", "energy_above_hull_meV_per_atom": 327, "band_gap_eV": 4.0, "magnetic_order": "none"}, "notes_on_the_results": {"notes": ["With 2% less and more volume (steps of 0.02 in ln V), and the shape and atoms relaxed, the pressure changes by +0.73 and −0.66 GPa, which is a bulk modulus of 34.9 GPa. Each 1% of volume changes a by 0.46%, b by 0.12% and c by 0.57%, and the angles too.", "The r²SCAN gap changes by −16 meV when squeezed and by +17 meV when stretched, so dE/d ln V is 0.84 eV and dE/dP is −24.1 meV per GPa.", "The least direct gap changes by −14 meV when squeezed and by +14 meV when stretched, so its dE/d ln V is 0.69 eV and its dE/dP is −19.8 meV per GPa.", "A slope of under 1 eV in the volume is within the method's error, so even its sign is unsure."]}, "run_times": {"this_property": ["r²SCAN relaxation in a fixed cell, 7 runs (14 atoms, 245 k-points): from 9 s to 35 s (both of those: 2 steps) on 16 vCPUs, summing to 2.0 min.", "r²SCAN single point with band energies, 2 runs (14 atoms, bands at 63 k-points): 13 s (48 k-points) and 14 s (60 k-points) on 4 vCPUs (AMD EPYC).", "r²SCAN single point with band energies (14 atoms, 48 k-points, bands at 72 k-points): 4 s on 16 vCPUs (AMD EPYC).", "Together these used 34 vCPU-minutes."]}}